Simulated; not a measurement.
{"formula": "C10H20MnO12", "space_group": "P-1", "property": "orbital make-up of the electronic states", "method": {"name": "r²SCAN+U+rVV10 (U = 1.7 eV on Mn), with Löwdin's projections of the states", "program": "our DFT code", "known_error": "In our tests on eleven compounds of Cr to Ni, VASP's U, which acts on other orbitals than our DFT code's, gave the d states 1 to 9 points more of the valence edge, in one made the lowest empty state another band's, and moved the d states' centre up by up to 0.4 eV and the anion's p down by up to 0.6 in the five where those were compared, while another choice of orbitals often changes a share by 10 to 60% of itself."}, "notes": ["Our DFT code projects the states on free atoms' orbitals, made orthogonal by Löwdin's method, and our own script averages over energy, so counts and shares are approximate.", "A shell's centre is the mean energy of the middle 80% of its filled states, over all its element's atoms, and its marks are the means around their 10% and 90% points. Its count includes its share of the bonds, so a formally empty shell has one too.", "What a shell has below the lowest energy that is counted, as in the 2s bands of N, O and F, is left out, so its count can be short.", "Energies are from the valence-band top, and states are counted down to −12 eV. A shell may have gaps between its marks, so its centre is a mean and needn't be a level. Weight in a distant band can pull a mark far out, and the centre too.", "The U lowers the filled states of the shell that it acts on and raises the empty ones, so these figures depend on its size.", "The shares of the highest filled and the lowest empty state are means over any states that are degenerate with them. Those within 0.3 eV can differ, since a flatter band nearby can outweigh that state.", "The rest of the states lies in shells that aren't named, such as most elements' outer s, or in no orbital, as between the atoms. Most metals' empty p shells aren't projected on, so their neighbours' counts and shares take in part of that weight.", "The remaining notes are on the crystal's structure and ground state.", "In our tests on oxides of divalent Mn or Ni, the gap in r²SCAN with a U was mostly too narrow, by up to 1.8 eV.", "r²SCAN+U+rVV10 can choose the wrong magnetic order, or give one to a crystal that really has none."], "caution": "The crystal's structure or ground state is in some doubt; see the notes after the results.", "values": {"filled_shells": {"Mn 3d": {"electrons_per_atom": 5.2, "centre_eV": -2.23, "lower_mark_eV": -5.2, "upper_mark_eV": -0.4}, "H 1s": {"electrons_per_atom": 0.5, "centre_eV": -7.23, "lower_mark_eV": -9.7, "upper_mark_eV": -3.4}, "C 2p": {"electrons_per_atom": 2.5, "centre_eV": -5.69, "lower_mark_eV": -9.6, "upper_mark_eV": -1.6}, "O 2p": {"electrons_per_atom": 4.8, "centre_eV": -4.96, "lower_mark_eV": -9.0, "upper_mark_eV": -2.0}}, "shares_within_0.3_eV_of_the_valence_band_top_percent": {"C 2p": 59, "O 2p": 35, "H 1s": 4, "Mn 3d": 1, "the rest": 1}, "shares_within_0.3_eV_of_the_conduction_band_bottom_percent": {"C 2p": 83, "O 2p": 7, "H 1s": 3, "the rest": 8}, "shares_of_the_highest_filled_state_percent": {"C 2p": 59, "O 2p": 34, "H 1s": 3, "Mn 3d": 2, "the rest": 1}, "shares_of_the_lowest_empty_state_percent": {"C 2p": 79, "O 2p": 9, "H 1s": 4, "the rest": 8}, "other_spins_edge_below_the_valence_band_top_eV": 0.02, "other_spins_edge_above_the_conduction_band_bottom_eV": 0.0, "top_and_bottom_have_opposite_spins": false}, "structure": {"cell": {"a": 5.408, "b": 6.358, "c": 11.386, "alpha": 101.62, "beta": 93.28, "gamma": 107.26}, "sites": [["Mn", "1a", 0, 0, 0], ["H", "2i", 0.0071, 0.129, 0.7907], ["H", "2i", 0.1216, 0.7161, 0.7126], ["H", "2i", 0.1787, 0.1889, 0.4233], ["H", "2i", 0.2237, 0.689, 0.0455], ["H", "2i", 0.3019, 0.2559, 0.8494], ["H", "2i", 0.2931, 0.0695, 0.5899], ["H", "2i", 0.3487, 0.7621, 0.9327], ["H", "2i", 0.3546, 0.1428, 0.2018], ["H", "2i", 0.3559, 0.3714, 0.1643], ["H", "2i", 0.4427, 0.7355, 0.456], ["C", "2i", 0.0679, 0.6219, 0.6192], ["C", "2i", 0.1009, 0.3243, 0.4578], ["C", "2i", 0.1695, 0.4473, 0.5775], ["C", "2i", 0.3752, 0.7762, 0.2766], ["C", "2i", 0.4451, 0.2344, 0.6196], ["O", "2i", 0.1505, 0.1264, 0.8484], ["O", "2i", 0.1891, 0.7401, 0.9717], ["O", "2i", 0.275, 0.9329, 0.2965], ["O", "2i", 0.3362, 0.4093, 0.6595], ["O", "2i", 0.3493, 0.212, 0.1326], ["O", "2i", 0.34, 0.6341, 0.1771]], "relaxed_in": "r²SCAN+U+rVV10 (U = 1.7 eV on Mn)", "starting_structure": "a measured one from the Crystallography Open Database"}, "ground_state": {"method": "r²SCAN+U+rVV10", "program": "our DFT code", "energy_above_hull_meV_per_atom": 127, "magnetic_order": "ferromagnetic", "kind_of_order_is_decided_in_this_method": false}, "notes_on_the_results": {"notes": ["The remaining notes are on the crystal's structure and ground state.", "Its volume ends 6% smaller than in the measured structure from which it began. The calculation leaves out thermal and zero-point expansion.", "The magnetic order is undecided, since the lowest states are too close to rank with confidence."]}, "run_times": {"this_property": ["Our DFT code, r²SCAN+U+rVV10 single point with density of states (43 atoms, 75 k-points, 550-point k-mesh for the density of states, spin-polarised): 6.2 min on 16 vCPUs (Intel Xeon)."]}}